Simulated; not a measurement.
{"formula": "As5Te7I", "space_group": "Cm", "property": "Seebeck coefficient against doping and temperature", "of": {"carriers": "holes"}, "method": {"name": "Boltzmann equation at a constant relaxation time, on HSE06's bands with spin–orbit coupling, as our own script fitted them to its levels and r²SCAN's", "program": "The DFT code and BoltzTraP2 26.3.1", "known_error": "In our tests on 16 doped crystals with gaps under 1 eV in r²SCAN, it missed 66 measured coefficients by 20 μV/K in the median, and nine in ten by under 70. Our checks add no k-points between the lines that a note describes, so a value can occasionally be off by several times what they show, above all where many bands cross near an edge, as in a supercell."}, "notes": ["The undoped values hang on the gap, and the coefficient above all on the assumption that electrons and holes have the same relaxation time. At 300 K they hold only for a perfect crystal, since a real one's defects can outnumber so few carriers.", "Each mass is that of one parabolic band with as many holes and the same conductivity or Seebeck coefficient. Those are of the holes alone, and count the undoped crystal's own among them.", "The values without an axis are for grains of all orientations side by side. In so low a symmetry the axes are the conductivity's principal ones, which are found anew at each doping and temperature.", "While one sign of carrier conducts, the coefficient depends on how the relaxation time changes with energy, and not on its length. The second set of values has scattering in proportion to the density of states, which in doped crystals missed measurements by more, nearly always falling short, and sometimes had the wrong sign.", "The highest power factor is sought among the dopings of 10¹⁷ to 10²¹ per cm³ that give the coefficient the carriers' own sign, and leave the Fermi level within 0.5 eV of the gap.", "Doping only moves the Fermi level in the static crystal's bands, which is crude at 10²¹ per cm³. Phonon drag and polarons are left out, and whether the crystal can be so doped or so heated isn't calculated."], "caution": "Some of these results are doubtful; see the notes after them.", "structure": {"cell": {"a": 14.602, "b": 3.984, "c": 14.404, "beta": 109.48}, "sites": [["As", "2a", 0, 0, 0], ["As", "2a", 0.0383, 0, 0.6251], ["As", "2a", 0.302, 0, 0.7435], ["As", "2a", 0.3541, 0, 0.4149], ["As", "2a", 0.6852, 0, 0.2019], ["Te", "2a", 0.1586, 0, 0.3325], ["Te", "2a", 0.1926, 0, 0.0582], ["Te", "2a", 0.4688, 0, 0.1126], ["Te", "2a", 0.5749, 0, 0.5161], ["Te", "2a", 0.7642, 0, 0.8511], ["Te", "2a", 0.8462, 0, 0.5616], ["Te", "2a", 0.8826, 0, 0.2886], ["I", "2a", 0.4969, 0, 0.8095]], "relaxed_in": "r²SCAN+rVV10", "starting_structure": "a calculated one from the Materials Project"}, "values": {"net_doping_per_cm3": [1e+18, 1e+19, 1e+20, 1e+21], "seebeck_coefficient_microvolt_per_K": {"300 K": [557, 360, 175, 25], "600 K": [285, 428, 238, 61], "900 K": [-191, 129, 271, 98]}, "seebeck_coefficient_with_scattering_by_density_of_states_microvolt_per_K": {"300 K": [467, 275, 122, 21], "600 K": [null, 375, 203, 47], "900 K": [-295, -80, 231, 69]}, "seebeck_coefficient_by_axis_microvolt_per_K": {"best conducting": {"300 K": [552, 356, 172, 32], "600 K": [231, 428, 240, 69], "900 K": [-234, 82, 273, 102]}, "second": {"300 K": [565, 368, 180, 19], "600 K": [390, 428, 234, 52], "900 K": [-57, 248, 269, 92]}, "third": {"300 K": [566, 368, 177, -12], "600 K": [383, 427, 233, 33], "900 K": [-94, 192, 261, 85]}}, "conductivity_over_relaxation_time_1e18_per_ohm_m_s": {"300 K": [0.041, 0.4, 3.6, 21], "600 K": [0.045, 0.3, 2.9, 19], "900 K": [0.45, 0.44, 2.4, 18]}, "conductivity_over_relaxation_time_by_axis_1e18_per_ohm_m_s": {"best conducting": {"300 K": [0.077, 0.76, 6.7, 40], "600 K": [0.088, 0.56, 5.3, 38], "900 K": [1.0, 0.89, 4.6, 36]}, "second": {"300 K": [0.03, 0.3, 2.8, 16], "600 K": [0.031, 0.23, 2.2, 14], "900 K": [0.23, 0.28, 1.8, 13]}, "third": {"300 K": [0.015, 0.15, 1.3, 6.1], "600 K": [0.015, 0.11, 1.1, 5.7], "900 K": [0.13, 0.14, 0.86, 5.4]}}, "undoped_seebeck_coefficient_microvolt_per_K": {"300 K": -519, "600 K": -303, "900 K": -224}, "undoped_seebeck_coefficient_with_scattering_by_density_of_states_microvolt_per_K": {"300 K": -835, "600 K": -442, "900 K": -307}, "undoped_seebeck_coefficient_by_axis_microvolt_per_K": {"best conducting": {"300 K": -566, "600 K": -358, "900 K": -263}, "second": {"300 K": -445, "600 K": -164, "900 K": -99}, "third": {"300 K": -370, "600 K": -148, "900 K": -132}}, "undoped_conductivity_over_relaxation_time_1e18_per_ohm_m_s": {"300 K": 6e-05, "600 K": 0.045, "900 K": 0.47}, "undoped_conductivity_over_relaxation_time_by_axis_1e18_per_ohm_m_s": {"best conducting": {"300 K": 0.00012, "600 K": 0.097, "900 K": 1.1}, "second": {"300 K": 4.2e-05, "600 K": 0.025, "900 K": 0.23}, "third": {"300 K": 1.8e-05, "600 K": 0.012, "900 K": 0.13}}, "undoped_carriers_of_each_sign_per_cm3": {"300 K": 390000000000000.0, "600 K": 3.7e+17, "900 K": 4.8e+18}, "fermi_level_below_the_valence_band_top_eV": {"300 K": [-0.1, -0.04, 0.03, 0.19], "600 K": [-0.26, -0.14, -0.02, 0.19], "900 K": [-0.32, -0.25, -0.08, 0.17]}, "conductivity_mass_in_electron_masses": {"300 K": [0.69, 0.7, 0.78, 1.4], "600 K": [0.93, 0.94, 0.99, 1.5], "900 K": [1.1, 1.1, 1.2, 1.6]}, "seebeck_mass_in_electron_masses": {"300 K": [1.6, 1.6, 1.7, 0.82], "600 K": [1.5, 1.5, 1.4, 1.0], "900 K": [1.3, 1.3, 1.3, 1.2]}, "highest_power_factor_over_relaxation_time_1e10_W_per_m_K2_s": {"300 K": 11, "600 K": 18, "900 K": 23}, "doping_at_that_power_factor_per_cm3": {"300 K": 1e+20, "600 K": 2e+20, "900 K": 3e+20}, "seebeck_coefficient_at_that_power_factor_microvolt_per_K": {"300 K": 169, "600 K": 180, "900 K": 178}, "gap_of_these_bands_eV": 0.57}, "ground_state": {"method": "r²SCAN+rVV10", "program": "dft", "energy_above_hull_meV_per_atom": 29, "magnetic_order": "none"}, "notes_on_the_results": {"notes": ["The bands are r²SCAN's, corrected by a fit to HSE06's own levels at 48 k-points. Near the edges the fit misses a point that is left out of it by about 8 meV, on average.", "The bands have a gap of 0.57 eV, against a gap of 0.36 eV in r²SCAN with spin–orbit coupling. HSE06 was made self-consistent on a thin k-mesh, which can widen a narrow gap by about 0.05 eV.", "The sums count the calculated bands' states within 1.2 eV of the band edges, with BoltzTraP2's limit on the Fermi function's argument (fd._FD_XMAX) set to 60. For the second set, our script finds the mean squared velocity at each energy in bins of 0.005 meV, on up to eight randomly shifted k-meshes.", "BoltzTraP2 interpolated the bands from 805 k-points that symmetry leaves distinct, and misses further points near the edges by about 2 meV. The crystal's lattice planes lie up to 13.6 Å apart, so each k-point near a band edge was put on a line of 12 across the zone, at right angles to those planes. As a check, the sums were repeated with lines of half as many, and with a Fourier series that is smoother from one line to the next, each time with other random shifts. That changes the given tables of Seebeck coefficients and conductivities by 5% or less, with a coefficient's size taken as at least 86 μV/K and at most 500. Any that it changes by over 5%, or doesn't give, is null, as is an axis's coefficient wherever its conductivity is. So is any mass or power factor that rests on one, or itself changes by over 10%, or whose best doping isn't settled.", "The undoped crystal's own electrons and holes change the coefficient by 10 μV/K or more up to 10¹⁸ per cm³ at 600 K and up to 10¹⁹ at 900 K, and the second set's often at heavier doping and lower temperature too. Those values, of which some even have their sign reversed, hang on the gap, and on giving electrons and holes the same relaxation time.", "The remaining notes are on the crystal's structure and ground state.", "Another structure of this formula, one from the Materials Project in space group Cm too but with its atoms arranged differently, lies 16 meV per atom below the crystal.", "In r²SCAN+rVV10, a gap as narrow as this crystal's is often half the real one, or less."]}, "run_times": {"this_property": ["r²SCAN single point (13 atoms, 36 k-points): 21 s on 4 vCPUs (AMD EPYC).", "r²SCAN single point (13 atoms, 135 k-points): 22 s on 16 vCPUs (AMD EPYC).", "r²SCAN single point with band energies, 4 runs (13 atoms, 80 k-points): from 14 s (bands at 20 k-points) to 30 s (bands at 98 k-points) on 16 vCPUs (AMD EPYC), summing to 94 s.", "r²SCAN+SOC single point with band energies, 10 runs (13 atoms, 54 k-points): from 46 s (bands at 51 k-points) to 2.5 min (bands at 40 k-points) on 16 vCPUs, summing to 17 min.", "Gaussian-process model of a hybrid's correction to the bands, 4 runs: 3 to 4 s each on 4 vCPUs (Intel Xeon), summing to 14 s.", "HSE06+SOC single point with band energies, 6 runs (13 atoms, 12 k-points, light settings): from 3.0 min (bands at 6 k-points) to 5.5 min (bands at 9 k-points) on 32 vCPUs (Intel Xeon), summing to 25 min.", "r²SCAN+SOC single point with band energies, 7 runs (13 atoms, 54 k-points, bands at 66 k-points): 2.0 to 4.6 min each on 16 vCPUs (Intel Xeon), summing to 25 min.", "BoltzTraP2, band interpolation and Boltzmann transport, 3 runs (13 atoms, 24 bands): from 75 s to 2.3 min (both of those: 805 irreducible k-points) on 4 vCPUs (AMD EPYC), summing to 5.6 min.", "Together these used 25 vCPU-hours."]}}